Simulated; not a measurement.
{"formula": "Ce2NiB10", "space_group": "Pbam", "property": "magnetic moments under pressure", "method": {"name": "r²SCAN, from cells of slightly less and more volume with the shape and atoms relaxed, at 0 K", "program": "dft", "known_error": "In our tests of r²SCAN on three strongly magnetic metals, the net moment's fall with pressure was within 12% of the measured one in two of them, but three times too small in YFe₂, and in 29 crystals whose d ln m/d ln V was 1 or more, another meta-GGA found no magnetic order in half, and typically differed by a factor of two in the rest."}, "notes": ["The remaining notes are on the crystal's structure and ground state.", "r²SCAN leaves the 4f electron of trivalent Ce at the Fermi level, which can make an insulator a metal. A partly filled 4f shell has several states in r²SCAN, and a calculation can end in one that is up to 0.1 eV per atom above the lowest.", "r²SCAN can give a metal moments that are too large, or that the real one lacks, and can choose the wrong order."], "caution": "Some of these results are doubtful; see the notes after them.", "structure": {"cell": {"a": 5.604, "b": 11.15, "c": 4.168}, "sites": [["Ce", "4g", 0.1866, 0.3622, 0], ["Ni", "2b", 0, 0, 0.5], ["B", "4h", 0.031, 0.187, 0.5], ["B", "4h", 0.1266, 0.5407, 0.5], ["B", "4h", 0.1579, 0.6977, 0.5], ["B", "8i", 0.1993, 0.1135, 0.1996]], "relaxed_in": "r²SCAN", "starting_structure": "a measured one from the Crystallography Open Database"}, "values": {"log_moment_slope_with_log_volume": 4.36, "hydrostatic_bulk_modulus_GPa": 176}, "ground_state": {"method": "r²SCAN", "program": "dft", "energy_above_hull_meV_per_atom": 0, "magnetic_order": "ferromagnetic"}, "notes_on_the_results": {"notes": ["With 2% less and more volume (steps of 0.02 in ln V), and the shape and atoms relaxed, in the same magnetic order, the pressure changes by +3.65 and −3.40 GPa, which is a bulk modulus of 176 GPa. Each 1% of volume changes a by 0.35%, b by 0.34% and c by 0.31%.", "The integral of the spin density's size, which is 0.11 μB per atom, changes by −9.22% when squeezed and by +8.20% when stretched, so d ln m/d ln V is 4.36. The net moment changes by −0.110 and +0.101 μB per formula unit.", "Its elastic constants didn't settle whether the structure is mechanically stable, and these results are for it with its symmetry kept."]}, "run_times": {"this_property": ["r²SCAN relaxation in a fixed cell, 5 runs (26 atoms, 378 k-points, spin-polarised): from 4.1 min (3 steps) to 8.0 min (6 steps) on 16 vCPUs (AMD EPYC), summing to 29 min.", "r²SCAN relaxation in a fixed cell (26 atoms, 378 k-points, spin-polarised, 4 steps): 9.5 min on 32 vCPUs (AMD EPYC).", "r²SCAN relaxation in a fixed cell, with its SCF unconverged (26 atoms, 378 k-points, spin-polarised): 3.5 min on 16 vCPUs (AMD EPYC).", "Together these used 14 vCPU-hours."]}}